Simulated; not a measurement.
{"formula": "CsRb4F5", "space_group": "C2/m", "property": "electric field gradients and quadrupole couplings", "method": {"name": "r²SCAN", "program": "dft", "known_error": "In our tests on 74 crystals, 83 quadrupole couplings of various elements lay typically 10% from the measured ones, and within 25% four times in five, though small ones can be far off."}, "notes": ["The gradients are for atoms at rest. Vzz is the tensor's principal value of largest size. A coupling is the size of eQVzz/h, for the isotope's tabulated quadrupole moment Q (Stone, IAEA, INDC(NDS)-0833, 2021). A site's number counts its element's sites in the structure's order.", "The remaining notes are on the crystal's structure and ground state.", "The gap of a halide in r²SCAN is typically 25 to 35% too narrow, by our tests."], "caution": "Some of these results are doubtful; see the notes after them.", "structure": {"cell": {"a": 13.393, "b": 4.039, "c": 9.899, "beta": 119.49}, "sites": [["Cs", "2a", 0, 0, 0], ["Rb", "4i", 0.2008, 0, 0.7958], ["Rb", "4i", 0.4012, 0, 0.5979], ["F", "2c", 0, 0, 0.5], ["F", "4i", 0.2034, 0, 0.3097], ["F", "4i", 0.3931, 0, 0.1068]], "relaxed_in": "r²SCAN", "starting_structure": "a calculated one from the Alexandria database"}, "values": {"sites": {"Cs": {"Vzz_1e21_V_per_m2": 3.3, "asymmetry": 0.57, "isotope": "133Cs", "quadrupole_coupling_size_MHz": 0.274, "highest_NQR_line_MHz": 0.057}, "Rb1": {"Vzz_1e21_V_per_m2": 1.56, "asymmetry": 0.3, "Vzz_axis": "at 68° to its shortest bond (to F)", "isotope": "87Rb", "quadrupole_coupling_size_MHz": 5.03, "highest_NQR_line_MHz": 2.55}, "Rb2": {"Vzz_1e21_V_per_m2": 1.22, "asymmetry": 0.94, "Vzz_axis": "along c", "isotope": "87Rb", "quadrupole_coupling_size_MHz": 3.93, "highest_NQR_line_MHz": 2.24}, "F1": {"Vzz_1e21_V_per_m2": 0.037, "asymmetry": 0.81}, "F2": {"Vzz_1e21_V_per_m2": -0.48, "asymmetry": 0.31}, "F3": {"Vzz_1e21_V_per_m2": 0.48, "asymmetry": 0.25}}}, "ground_state": {"method": "r²SCAN", "program": "dft", "energy_above_hull_meV_per_atom": 5, "magnetic_order": "none"}, "notes_on_the_results": {"notes": ["Where the asymmetry is near 1, Vzz's sign and axis say little."]}, "run_times": {"this_property": ["r²SCAN single point with electric field gradients (10 atoms, 189 k-points): 20 s on 4 vCPUs (Intel Xeon)."]}}